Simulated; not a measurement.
{"formula": "Co3U2O8", "space_group": "Pnnm", "property": "magnetic ground state among collinear orders", "method": {"name": "r²SCAN+U (U = 2.3 eV on Co and 1 eV on uranium)", "program": "dft", "known_error": "On oxides and halides with a U in our tests, it told rightly whether a magnet has a net moment or is an antiferromagnet in 158 of 184, missed measured ordered moments by 0.3 μB on average, and gave an order to 10 of 11 that really have none."}, "notes": ["The moments are spins alone, and a site's is that within a sphere whose radius is about 0.4 of its atom's shortest bond.", "A label such as Co1 counts that element's sites, in the structure's order.", "The values with spin–orbit coupling rest on a further run, with no atom moved and the spins started along c. All the others leave it out. A small change in an actinide's spin doesn't show that the coupling matters little.", "The moments on uranium are the spins alone, without the orbital moment, which opposes the spin and is usually as large or larger. The real moments on uranium, and their order, may be quite different, or they may vanish.", "In our tests on oxides, the gap in r²SCAN with a U missed measured ones by 0.5 eV on average, and was about as often too wide as too narrow.", "With spin–orbit coupling a gap in r²SCAN+U is usually too narrow, so it needn't be nearer the real one than the gap without."], "caution": "Some of these results are doubtful; see the notes after them.", "structure": {"cell": {"a": 5.123, "b": 10.349, "c": 6.121}, "sites": [["Co", "2a", 0, 0, 0], ["Co", "4f", 0, 0.5, 0.2388], ["U", "4g", 0.4571, 0.2676, 0], ["O", "4g", 0.1989, 0.4111, 0], ["O", "4g", 0.3195, 0.9017, 0], ["O", "8h", 0.2036, 0.1493, 0.2318]], "relaxed_in": "r²SCAN+U (U = 2.3 eV on Co and 1 eV on uranium)", "starting_structure": "a measured one from the Crystallography Open Database"}, "values": {"magnetic_order": "antiferromagnetic", "kind_of_order_is_decided_in_this_method": true, "net_moment_μB_per_formula_unit": 0.0, "site_moments_μB": {"Co1": [2.52, -2.52], "Co2": [2.55, -2.55], "U": [0.89, -0.89]}, "with_spin_orbit": {"sizes_of_spin_moments_μB": {"Co": 2.54, "U": 0.82}}, "without_it_on_the_same_k_points": {"sizes_of_spin_moments_μB": {"Co": 2.54, "U": 0.89}}, "list_of_orders": [{"order": "the ground state's order (spins opposed in half of the Co1–Co2 pairs at 3.02 Å, all of the Co2–Co2 pairs at 3.20 Å, half of the Co2–U pairs at 3.21 Å, none of the Co1–U pairs at 3.63 Å, half at 3.90 Å and none at 3.93 Å)", "energy_meV_per_magnetic_atom": -1.6}, {"order": "spins opposed in all of the Co1–Co2 pairs at 3.02 Å, none of the Co2–Co2 pairs at 3.20 Å, all of the Co2–U pairs at 3.21 Å, none of the Co1–U pairs at 3.63 Å, all at 3.90 Å and none at 3.93 Å", "energy_meV_per_magnetic_atom": -1.1}, {"order": "spins opposed in half of the Co1–Co2 pairs at 3.02 Å, all of the Co2–Co2 pairs at 3.20 Å, half of the Co2–U pairs at 3.21 Å, all of the Co1–U pairs at 3.63 Å, half at 3.90 Å and none at 3.93 Å", "energy_meV_per_magnetic_atom": -0.3}, {"order": "parallel spins", "energy_meV_per_magnetic_atom": 0}, {"order": "spins opposed in none of the Co1–Co2 pairs at 3.02 Å, none of the Co2–Co2 pairs at 3.20 Å, all of the Co2–U pairs at 3.21 Å, all of the Co1–U pairs at 3.63 Å, none at 3.90 Å and all at 3.93 Å", "energy_meV_per_magnetic_atom": 0.9}, {"order": "Co opposed to U (spins opposed in none of the Co1–Co2 pairs at 3.02 Å, none of the Co2–Co2 pairs at 3.20 Å, all of the Co2–U pairs at 3.21 Å, all of the Co1–U pairs at 3.63 Å, all at 3.90 Å and all at 3.93 Å)", "energy_meV_per_magnetic_atom": 11.6}]}, "ground_state": {"method": "r²SCAN+U", "program": "dft", "energy_above_hull_meV_per_atom": 19}, "notes_on_the_results": {"notes": ["By their coarse meshes of k-points, the list's energies can be several meV off.", "Spins are parallel out to 2.92 Å, and opposed in half of the Co1–Co2 pairs at 3.02 Å and in all of the Co2–Co2 pairs at 3.20 Å. The pairs that O bridges at over 140° are Co–O–U at 3.93 Å (155°), all parallel.", "This is the lowest state found from 51 collinear starts. The list's distances and energies, per Co or U atom, are from rougher runs with fewer k-points, on the structure relaxed from parallel spins. With the full k-points, and relaxed only where that promised a gain, this state lies 1.6 meV per Co or U atom below parallel spins. Relaxing this order promised next to no gain, so its structure is the one to which the parallel start relaxed. The list leaves out further states, from +2.1 up.", "The electrons with a U may settle in several states, and this is the lowest that a search found in this cell. A run that starts from free atoms' orbitals, with high parallel spins, ends instead in another insulating state. That lies 4 meV per atom above the lowest state that a search of the orbitals finds, with both on a starting guess that a learned potential had relaxed and DFT hadn't.", "The ground state's band edges weren't searched for again with spin–orbit coupling, so its gap with that may be too wide."]}}